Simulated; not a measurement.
{"formula": "K5(AsO4)F2", "space_group": "Amm2", "property": "electric field gradients and quadrupole couplings", "method": {"name": "r²SCAN", "program": "dft", "known_error": "In our tests on 74 crystals, 83 quadrupole couplings of various elements lay typically 10% from the measured ones, and within 25% four times in five, though small ones can be far off."}, "notes": ["The gradients are for atoms at rest. Vzz is the tensor's principal value of largest size. A coupling is the size of eQVzz/h, for the isotope's tabulated quadrupole moment Q (Stone, IAEA, INDC(NDS)-0833, 2021). A site's number counts its element's sites in the structure's order.", "The remaining notes are on the crystal's structure and ground state.", "The gap in r²SCAN is typically 20 to 30% too narrow, by our tests."], "caution": "Some of these results are doubtful; see the notes after them.", "values": {"sites": {"K1": {"Vzz_1e21_V_per_m2": 2.65, "asymmetry": 0.93, "isotope": "39K", "quadrupole_coupling_size_MHz": 3.86, "highest_NQR_line_MHz": 2.19}, "K2": {"Vzz_1e21_V_per_m2": 2.65, "asymmetry": 0.69, "isotope": "39K", "quadrupole_coupling_size_MHz": 3.87, "highest_NQR_line_MHz": 2.08}, "As": {"Vzz_1e21_V_per_m2": -0.88, "asymmetry": 0.14, "Vzz_axis": "along c", "isotope": "75As", "quadrupole_coupling_size_MHz": 6.63, "highest_NQR_line_MHz": 3.33}, "O1": {"Vzz_1e21_V_per_m2": 12.2, "asymmetry": 0.1, "isotope": "17O", "quadrupole_coupling_size_MHz": 7.58, "highest_NQR_line_MHz": 2.27}, "O2": {"Vzz_1e21_V_per_m2": 12.2, "asymmetry": 0.07, "isotope": "17O", "quadrupole_coupling_size_MHz": 7.57, "highest_NQR_line_MHz": 2.27}, "F": {"Vzz_1e21_V_per_m2": -1.37, "asymmetry": 0.82}}}, "structure": {"cell": {"a": 7.625, "b": 9.568, "c": 6.182}, "sites": [["K", "2a", 0, 0, 0], ["K", "8f", 0.2625, 0.1856, 0.4849], ["As", "2b", 0.5, 0, 0.9849], ["O", "4c", 0.3189, 0, 0.1456], ["O", "4e", 0.5, 0.1428, 0.821], ["F", "4d", 0, 0.2173, 0.7456]], "relaxed_in": "r²SCAN", "starting_structure": "a calculated one from the Alexandria database"}, "ground_state": {"method": "r²SCAN", "program": "dft", "energy_above_hull_meV_per_atom": 33, "magnetic_order": "none"}, "notes_on_the_results": {"notes": ["By Löwdin's projections, As's p orbital along the axis of Vzz holds 0.69 electrons, and the two across it 0.70 each on average. These counts move charge from anions to cations, so they compare only between sites with like neighbours, and to about 0.03 electron. In our tests an imbalance of under 0.2 electron followed the gradient poorly.", "Where the asymmetry is near 1, Vzz's sign and axis say little."]}, "run_times": {"this_property": ["r²SCAN single point with electric field gradients (12 atoms, 160 k-points): 25 s on 4 vCPUs (Intel Xeon).", "r²SCAN single point (12 atoms, 160 k-points): 35 s on 4 vCPUs (Intel Xeon).", "Together these used 4.0 vCPU-minutes."]}}